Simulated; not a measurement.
{"formula": "PbSe", "space_group": "Fm-3m", "property": "point defect", "of": {"defect": "Pb vacancy"}, "method": {"name": "HSE06 supercell at one k-point, with the atoms relaxed from where r²SCAN+rVV10 left them after a search in PBEsol, and corrected for its size, with r²SCAN+rVV10's changes of energy in a larger supercell of 128 atoms", "program": "VASP 6.6.1, with our DFT code for the band gap and the permittivities, and pydefect 0.10.1 for the correction", "known_error": "This sort of defect wasn't checked systematically, but donors' levels deeper than 0.1 eV were 0.3 eV from measured ones on average, and anion vacancies' 0.5 eV; those tests had no larger supercell and no relaxation in the hybrid."}, "notes": ["Charges from +2 to −2 were calculated, in a supercell of 54 atoms whose images lie 13.0 Å apart. There, at one mean-value k-point, away from Γ, VASP relaxed 20 defect structures with PBEsol, and then, with r²SCAN+rVV10, the best at each charge that the defect held. A relaxation stops, often at its first step in the second functional, once it is predicted to gain under 4 meV more in the first or 8 meV in the second, and that gain is counted. One that runs out of steps may have up to 50 meV left. The size correction (after Kumagai and Oba) uses a static permittivity of over 200.", "At a charge of 0 or above, the vacancy's holes can bond the anions around it in many ways. So further starting structures brought those anions together, or moved one towards the empty site. The most promising new structures, if any, were also relaxed in r²SCAN+rVV10, and count where it finds them clearly lower. A still lower one isn't ruled out.", "Only the nearest neighbours are listed, so longer bonds may be left out.", "A shallow level's depth isn't the hybrid's own, since the model takes its mass and permittivity from the study in r²SCAN.", "The remaining notes are on the crystal's structure and ground state.", "Without spin–orbit coupling, the gap in r²SCAN+rVV10 of a compound of Pb, Bi or Po can be far wider than the real one, as it is in PbTe and Bi₂Te₃.", "With spin–orbit coupling a gap in r²SCAN+rVV10 is usually too narrow, so it needn't be nearer the real one than the gap without."], "values": {"host_band_gap_eV": 0.72, "stable_charges": [0, -1, -2], "transition_levels": [{"charges": "0/-1", "above_valence_band_eV": 0.0, "below_conduction_band_eV": 0.72, "kind": "shallow acceptor"}, {"charges": "-1/-2", "above_valence_band_eV": 0.0, "below_conduction_band_eV": 0.72, "kind": "shallow acceptor"}]}, "structure": {"cell": {"a": 6.14}, "sites": [["Pb", "4a", 0, 0, 0], ["Se", "4b", 0.5, 0.5, 0.5]], "relaxed_in": "r²SCAN+rVV10", "starting_structure": "a measured one from the Crystallography Open Database"}, "ground_state": {"method": "r²SCAN+rVV10", "program": "our DFT code", "energy_above_hull_meV_per_atom": 0, "magnetic_order": "none"}, "notes_on_the_results": {"notes": ["VASP then relaxed the perfect cell and five of the defect's structures in HSE06, on the same lattice but without dispersion forces. The perfect cell's atoms hardly moved. The valence-band top is the perfect cell's highest level, moved by r²SCAN's step from its k-point to the true top, and the gap of 0.7 eV is HSE06's by our DFT code. Spin–orbit coupling is left out, and may narrow that gap by up to about 1 eV.", "With r²SCAN+rVV10, VASP also relaxed the states that are stable or nearly so in a larger supercell, of 128 atoms whose images lie 17.4 Å apart, and corrected them likewise. That changed their energies by +0.08 eV at −2. HSE06 wasn't run in that cell, and its energies at those charges are given the same changes.", "As the Fermi level rises through the gap, the defect's charge goes from 0 to −1, then −2. (0/−1) is shallow: no deeper state of its hole was found, and a hydrogen-like model with a calculated band mass of 0.15 free-electron masses binds it by under 0.01 eV. (−1/−2) is shallow: no deeper state of its hole was found, and a hydrogen-like model with a calculated band mass of 0.15 free-electron masses binds it by under 0.01 eV. No positive state was found to be stable in the gap (though the crossing (+2/−2) lies only 0.11 eV inside the valence band).", "Counting from the valence-band top, the study from r²SCAN+rVV10's energies, in the same gap, has (0/−1) shallow, under 0.01 eV from the valence-band top by a hydrogen-like model; (−1/−2) shallow, under 0.01 eV from the valence-band top by a hydrogen-like model.", "At a charge of −2, its 6 nearest Se (at first 3.07 Å away) move about 0.1 Å outwards.", "At a charge of +2 it can rearrange, but the best such structure that was found misses being stable by 0.45 eV where it comes nearest: one Se atom nearby moves 2.7 Å, into the empty site, and then has 2 Se at 2.37 Å.", "In HSE06 some of the charge is in a band at a charge of −1, so that state is left out.", "The defect's own relaxation in HSE06 gained 0.04 eV at +2, 0.04 eV at +1, 0.03 eV at 0 and 0.01 eV at −2.", "These further numbers aren't settled. A state at a charge of −1 isn't counted, since some of the charge is in a band. If it is counted, then by HSE06's own states, at +2, +1, 0, −1 and −2, (−1/−2) lies 0.07 eV inside the valence band. The energy of so spread a hole depends on the cell. At its one k-point, the perfect crystal's highest filled level lies 0.34 eV below the valence-band top, and the hole gains up to 0.08 eV by exchange with itself.", "The remaining notes are on the crystal's structure and ground state.", "An estimate puts this formula's other structure higher. It rests on a stored DFT result in our DFT code's r²SCAN+rVV10."]}, "run_times": {"this_property": ["Our DFT code, r²SCAN single point, 2 runs (2 atoms): 3 s (6×6×6 k-mesh) and 5 s (9×9×9 k-mesh) on 4 vCPUs.", "Our DFT code, r²SCAN single point with band energies, 3 runs (2 atoms, 7×7×7 k-mesh): from 3 s (bands at 3 k-points) to 5 s (bands at 4 k-points) on 4 vCPUs, summing to 13 s.", "Our DFT code, HSE06 single point (2 atoms, 6×6×6 k-mesh): 5 s on 16 vCPUs (AMD EPYC).", "Our DFT code, r²SCAN DFPT Γ-point phonons, permittivity and Born charges with their ground state (2 atoms, 9×9×9 k-mesh, further k-points of its own for the field's response): 30 s on 4 vCPUs (Intel Xeon).", "Our DFT code, r²SCAN DFPT Γ-point phonons with their ground state (2 atoms, 14×14×14 k-mesh): 6 s on 16 vCPUs (AMD EPYC).", "pydefect, finite-size charge corrections, 22 runs: 2 to 3 s each on 4 vCPUs, summing to 53 s.", "Its runs, timed or not, include those on the perfect crystal, and the semilocal search for the defect's structures."]}}